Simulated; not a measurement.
{"formula": "Li2HgAlF8", "space_group": "Cmmm", "property": "electric field gradients and quadrupole couplings", "method": {"name": "r²SCAN", "program": "dft", "known_error": "These runs use the DFT code's usual PAW data, as the ground state did."}, "notes": ["The gradients are for atoms at rest. Vzz is the tensor's principal value of largest size. A coupling is the size of eQVzz/h, for the isotope's tabulated quadrupole moment Q (Stone, IAEA, INDC(NDS)-0833, 2021). A site's number counts its element's sites in the structure's order.", "Spin–orbit coupling is left out, which can move the gradients at and beside Hg. In our tests it moved some heavy elements' by next to nothing, and Bi's in Bi₂Se₃ by over half.", "We haven't compared a gradient at Hg with measurement, so the known error doesn't cover it.", "The gradients are those of the magnetic state, whose order, uneven filling of the orbitals or slight distortion can give a site a gradient or an asymmetry that the structure's symmetry forbids. Where it makes a site's atoms differ, the largest is given. An NQR line leaves out the hyperfine field of that order, which would split it.", "The remaining notes are on the crystal's structure and ground state.", "r²SCAN can choose the wrong magnetic order, or give one to a crystal that really has none."], "caution": "Some of these results are doubtful; see the notes after them.", "structure": {"cell": {"a": 6.368, "b": 6.497, "c": 6.444}, "sites": [["Li", "4k", 0, 0, 0.2884], ["Hg", "2b", 0.5, 0, 0], ["Al", "2c", 0.5, 0, 0.5], ["F", "4g", 0.1827, 0, 0], ["F", "4h", 0.2204, 0, 0.5], ["F", "8n", 0, 0.306, 0.2929]], "relaxed_in": "r²SCAN", "starting_structure": "a calculated one from the Alexandria database"}, "values": {"sites": {"Li": {"Vzz_1e21_V_per_m2": -0.027, "asymmetry": 0.85, "isotope": "7Li", "quadrupole_coupling_size_MHz": 0.026, "highest_NQR_line_MHz": 0.014}, "Hg": {"Vzz_1e21_V_per_m2": -5.34, "asymmetry": 0.74, "Vzz_axis": "along c", "isotope": "201Hg", "quadrupole_coupling_size_MHz": 50.0, "highest_NQR_line_MHz": 27.2}, "Al": {"Vzz_1e21_V_per_m2": -1.94, "asymmetry": 0.29, "isotope": "27Al", "quadrupole_coupling_size_MHz": 6.89, "highest_NQR_line_MHz": 2.03}, "F1": {"Vzz_1e21_V_per_m2": 21.3, "asymmetry": 0.1}, "F2": {"Vzz_1e21_V_per_m2": 7.5, "asymmetry": 0.49}, "F3": {"Vzz_1e21_V_per_m2": -9.13, "asymmetry": 0.66}}}, "ground_state": {"method": "r²SCAN", "program": "dft", "energy_above_hull_meV_per_atom": 29, "magnetic_order": "antiferromagnetic"}, "notes_on_the_results": {"notes": ["Where the asymmetry is near 1, Vzz's sign and axis say little.", "The remaining notes are on the crystal's structure and ground state.", "Where a spin is spread over several atoms, as here, the gap in r²SCAN was typically about half of HSE06's in our tests."]}, "run_times": {"this_property": ["r²SCAN single point with electric field gradients (24 atoms, 128 k-points, spin-polarised): 33 s on 4 vCPUs (Intel Xeon)."]}}